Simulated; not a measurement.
{"material": "amorphous SiO₂/largely crystalline HfO₂ with an oxide layer of Pa, at 3.6×10¹⁴ cations/cm²", "family": "thinner and thicker dipole layers between amorphous silica and largely crystalline hafnia", "design": {"dopant": "Pa", "codopant": null, "share": 50, "cations": 4}, "added_cations_1e14_per_cm2": {"Pa": 3.63}, "method": "Learned potentials made this structure. NEP89 quenched the two films, and PET-MAD relaxed them, and then, with every mass set to 25 u, melted the middle of the stack at 5000 K, held it at 3200 K for 4.5 ps, cooled it to 1400 K in 9 ps and then to 100 K, and relaxed it. r²SCAN at 500 eV (PAW, Γ point, dipole correction) then relaxed it for up to 12 steps, towards 0.12 eV/Å. Atoms tagged 0 stayed where the potentials put them, and those tagged 2 moved as one body. The undoped stacks' and crystalline oxides' values were calculated beforehand in the DFT code, with the same PAW files. A threshold shift is the vacuum step of a blank, which is the same stack with a layer of HfO₂, less this stack's. The blank's layer has as many cations as this one. What HSE06 adds to the blank is taken from a blank with eight. No cell was tested for whether bonds still join the silica to the hafnia.", "check_against_measurements": "At this dose the method failed its check. With La, Al and Y, mean shifts from the blank were 0.165 V off, where predicting no shift gives 0.166, though the three came out in the measured order. From the stack with no layer, which wasn't the check's zero, they were 0.05 V off. The measured values were interpolated or scaled from other doses, and the other elements and quantities are unchecked at this one. No measured shift was compared for Pa.", "limits": "There is no silicon channel, gate metal or fixed charge, and the layer was put at the interface by hand. The potentials have no explicit long-range electrostatics. PET-MAD's energies favour large dipoles more than r²SCAN's do, so it probably exaggerates differences between layers. The slab's free faces can set its gap. The melt's height is fixed by an assumed volume for each oxide, which the added thickness mostly repeats.", "note": "This is one small glass. Its step scatters from glass to glass by 0.6 to 1.2 V, depending on the layer, so only the mean of many is a prediction. A state's shares are as the DFT code divides it among the atoms, and another division would give other shares.", "zero_of_the_shifts": "The blank only adds HfO₂ to HfO₂, which should shift nothing, yet its vacuum step lies 0.21 ± 0.05 V from that of the stack with no layer, for an unknown cause. So the zero of these shifts is unsure by about that much, and those from the blank were mostly more negative than the measured ones.", "threshold_shift_of_all_cells_V": {"mean": -0.233, "standard_error": 0.067, "cells": 126, "mean_from_the_stack_with_no_layer": -0.027}, "r2SCAN": {"vacuum_step_hafnia_less_silica_eV": -0.522, "slab_gap_eV": 2.378, "highest_filled_state_shares": {"O": 0.94, "Si": 0.03, "Hf": 0.01, "Pa": 0.01}, "lowest_empty_state_shares": {"O": 0.1, "Si": 0.0, "Hf": 0.0, "Pa": 0.9}, "threshold_shift_V": -0.4, "largest_force_left_eV_per_angstrom": 0.08, "dopants": {"Pa": {"effective_coordination_number": 4.58, "oxygen_bond_angstrom": 2.144, "share_of_its_oxygens_on_Si": 0.39, "share_of_its_oxygens_on_Hf": 0.61}}, "Si_O_Si_bridges": 41, "oxygens_on_one_Si": 14, "O_O_bonds": 0}, "structure_from_the_learned_potentials": {"cell_angstrom": [10.5, 10.5, 28.0], "elements": "O O Si Si Si O O O Si O O Si O O Si O Si O Si Si O O O O O Si O Si O O O O Si O Si Si O O Si O O O O Si O O O O O O Si O O Si O O O O O O Si O Si O Si Si O O O Si Si O O O O O O O Hf O O Hf O Hf O Hf Hf O Hf O Hf Hf O O Hf O O O Hf O O O O O O Hf O O Hf O O Hf O O Hf O Hf O Hf O Hf Hf Hf O Hf O Hf O O O Hf O O O O O O O O O Hf O O Hf Pa O Pa O O O Pa O O Pa O O O O", "tags": "11100011100110011011101000011110000000100010011110101111001111101011100022111121112122111221121122212221122111211111211112212211121212112211111211111111111111", "positions_angstrom": [[5.058, 9.026, 10.594], [1.549, 10.053, 10.228], [0.332, 5.785, 10.749], [5.177, 0.056, 6.745], [10.236, 8.836, 7.131], [8.065, 0.122, 8.444], [9.68, 6.522, 17.428], [1.056, 4.347, 14.769], [5.609, 2.414, 11.296], [1.141, 4.42, 7.524], [4.697, 5.555, 5.564], [2.562, 2.06, 12.002], [6.908, 3.088, 12.015], [2.021, 5.082, 5.16], [1.091, 3.98, 5.958], [1.038, 5.438, 12.177], [5.938, 6.19, 11.965], [6.965, 6.523, 6.708], [9.139, 10.133, 9.536], [4.841, 4.584, 9.388], [1.254, 6.246, 9.489], [5.476, 10.496, 8.308], [8.064, 6.902, 9.078], [4.266, 1.364, 6.346], [8.49, 2.088, 6.715], [3.159, 6.142, 5.69], [2.283, 10.496, 5.374], [5.196, 10.484, 9.889], [9.834, 7.002, 11.029], [1.848, 2.16, 10.443], [5.282, 5.61, 10.592], [9.384, 10.019, 6.335], [2.674, 8.983, 5.888], [4.204, 9.258, 6.466], [2.622, 1.268, 6.358], [8.585, 3.684, 6.371], [8.774, 4.814, 7.552], [2.877, 6.382, 7.277], [2.251, 0.836, 9.524], [6.706, 0.15, 6.139], [2.934, 7.616, 5.006], [1.292, 8.655, 6.72], [10.08, 4.397, 10.308], [8.154, 0.487, 6.866], [1.854, 2.555, 5.78], [9.725, 1.006, 10.145], [3.242, 4.667, 9.158], [4.962, 9.947, 13.082], [5.306, 3.142, 9.884], [9.471, 7.399, 6.938], [2.437, 10.089, 15.855], [7.084, 4.106, 5.781], [4.969, 7.318, 12.668], [1.736, 9.73, 11.837], [6.116, 0.931, 10.83], [2.835, 8.557, 12.012], [10.009, 3.853, 5.525], [5.543, 4.683, 7.928], [0.238, 1.157, 17.196], [8.413, 9.134, 10.594], [8.385, 7.506, 10.548], [1.286, 2.714, 12.773], [0.272, 5.145, 13.61], [2.164, 1.002, 7.918], [4.455, 8.791, 12.124], [2.068, 5.464, 8.341], [2.485, 0.522, 12.459], [3.777, 0.73, 9.949], [4.127, 2.546, 12.092], [8.352, 6.4, 7.57], [6.032, 5.204, 6.454], [10.206, 9.215, 8.711], [9.286, 3.28, 21.349], [1.78, 10.14, 20.73], [1.919, 1.658, 19.25], [10.056, 4.991, 19.454], [7.314, 6.925, 11.583], [0.319, 9.519, 12.58], [3.222, 8.541, 21.179], [7.485, 5.262, 15.563], [6.804, 1.886, 20.27], [7.727, 8.853, 17.195], [9.864, 8.624, 22.994], [5.674, 3.612, 19.838], [1.811, 1.546, 22.655], [2.992, 1.504, 20.992], [5.611, 10.375, 14.935], [4.906, 5.605, 20.104], [3.26, 5.003, 17.187], [4.04, 3.322, 21.145], [8.597, 1.361, 21.145], [0.498, 10.433, 18.85], [0.573, 8.511, 18.472], [6.721, 4.696, 21.89], [5.789, 10.462, 20.151], [2.115, 3.2, 17.118], [9.677, 6.974, 21.108], [7.123, 7.687, 22.92], [5.848, 6.56, 21.969], [1.732, 6.382, 16.998], [9.791, 10.115, 20.854], [1.415, 3.496, 20.856], [1.892, 8.592, 22.809], [7.469, 0.164, 16.221], [6.138, 9.281, 18.536], [0.537, 6.867, 22.569], [1.634, 6.756, 20.87], [6.319, 1.848, 14.318], [5.37, 7.31, 18.948], [2.249, 4.992, 19.083], [1.803, 4.971, 22.878], [3.561, 1.689, 17.62], [9.095, 8.554, 15.705], [9.036, 1.39, 12.752], [8.697, 1.522, 17.193], [4.328, 4.921, 15.419], [8.63, 5.184, 21.11], [9.408, 4.228, 13.226], [0.645, 3.272, 18.858], [7.564, 9.742, 13.665], [0.826, 6.59, 18.889], [2.934, 5.117, 21.17], [0.422, 3.329, 22.55], [4.47, 6.638, 17.234], [8.293, 8.484, 21.515], [9.806, 1.364, 22.837], [0.283, 7.419, 15.955], [9.982, 3.634, 17.18], [3.795, 9.404, 15.359], [7.29, 10.277, 21.513], [0.791, 2.547, 15.609], [9.827, 5.154, 22.89], [8.885, 10.097, 18.287], [5.307, 8.332, 20.732], [7.313, 6.962, 20.44], [3.354, 7.867, 19.323], [3.852, 6.707, 22.23], [4.218, 10.465, 21.417], [2.116, 1.11, 15.247], [7.509, 3.094, 16.848], [8.304, 4.942, 17.513], [4.524, 1.361, 19.353], [4.567, 3.672, 18.128], [0.598, 10.214, 22.443], [5.628, 6.484, 15.351], [9.385, 1.832, 15.196], [9.359, 10.098, 14.089], [6.276, 8.437, 15.59], [4.81, 1.128, 16.324], [1.132, 9.182, 15.465], [9.894, 2.657, 11.481], [7.003, 6.858, 17.61], [10.393, 6.578, 14.244], [7.424, 3.404, 14.182], [9.651, 1.814, 19.348], [7.447, 4.485, 19.285], [6.174, 5.27, 13.29], [2.482, 10.389, 17.492]]}, "structure_after_r2SCAN": {"cell_angstrom": [10.5, 10.5, 28.0], "elements": "O O Si Si Si O O O Si O O Si O O Si O Si O Si Si O O O O O Si O Si O O O O Si O Si Si O O Si O O O O Si O O O O O O Si O O Si O O O O O O Si O Si O Si Si O O O Si Si O O O O O O O Hf O O Hf O Hf O Hf Hf O Hf O Hf Hf O O Hf O O O Hf O O O O O O Hf O O Hf O O Hf O O Hf O Hf O Hf O Hf Hf Hf O Hf O Hf O O O Hf O O O O O O O O O Hf O O Hf Pa O Pa O O O Pa O O Pa O O O O", "tags": "11100011100110011011101000011110000000100010011110101111001111101011100022111121112122111221121122212221122111211111211112212211121212112211111211111111111111", "positions_angstrom": [[4.987, 8.964, 10.504], [1.583, 9.993, 10.157], [0.318, 5.762, 10.697], [5.177, 0.056, 6.745], [10.236, 8.836, 7.131], [8.065, 0.122, 8.444], [9.517, 6.729, 17.227], [1.436, 4.361, 14.644], [5.605, 2.376, 11.285], [1.141, 4.42, 7.524], [4.697, 5.555, 5.564], [2.604, 1.918, 12.071], [6.873, 3.111, 11.965], [2.021, 5.082, 5.16], [1.091, 3.98, 5.958], [1.124, 5.283, 12.035], [5.97, 6.174, 11.891], [6.965, 6.523, 6.708], [9.162, 10.155, 9.516], [4.83, 4.554, 9.373], [1.215, 6.26, 9.444], [5.476, 10.496, 8.308], [8.094, 6.905, 9.077], [4.266, 1.364, 6.346], [8.49, 2.088, 6.715], [3.159, 6.142, 5.69], [2.283, 10.496, 5.374], [5.176, 10.453, 9.881], [9.84, 6.976, 11.06], [1.835, 2.1, 10.53], [5.322, 5.601, 10.524], [9.384, 10.019, 6.335], [2.674, 8.983, 5.888], [4.204, 9.258, 6.466], [2.622, 1.268, 6.358], [8.585, 3.684, 6.371], [8.774, 4.814, 7.552], [2.877, 6.382, 7.277], [2.256, 0.815, 9.522], [6.706, 0.15, 6.139], [2.934, 7.616, 5.006], [1.292, 8.655, 6.72], [10.003, 4.409, 10.25], [8.154, 0.487, 6.866], [1.854, 2.555, 5.78], [9.805, 1.036, 10.05], [3.224, 4.664, 9.169], [4.884, 9.9, 12.939], [5.239, 3.1, 9.879], [9.471, 7.399, 6.938], [2.566, 10.012, 15.679], [7.084, 4.106, 5.781], [4.957, 7.259, 12.606], [1.708, 9.62, 11.758], [6.107, 0.89, 10.817], [2.777, 8.416, 11.93], [10.009, 3.853, 5.525], [5.543, 4.683, 7.928], [0.374, 1.167, 16.924], [8.447, 9.153, 10.576], [8.415, 7.526, 10.534], [1.334, 2.496, 12.934], [0.484, 5.087, 13.555], [2.164, 1.002, 7.918], [4.397, 8.705, 12.034], [2.068, 5.464, 8.341], [2.509, 0.364, 12.413], [3.78, 0.744, 9.945], [4.137, 2.451, 12.127], [8.352, 6.4, 7.57], [6.032, 5.204, 6.454], [10.206, 9.215, 8.711], [9.319, 3.203, 21.022], [1.813, 10.064, 20.404], [1.974, 1.606, 18.939], [10.028, 4.925, 19.055], [7.306, 6.994, 11.545], [0.258, 9.505, 12.436], [3.256, 8.464, 20.852], [7.588, 5.199, 15.32], [6.846, 1.794, 19.92], [7.883, 8.623, 16.924], [9.898, 8.547, 22.667], [5.676, 3.508, 19.495], [1.844, 1.469, 22.329], [3.025, 1.427, 20.666], [5.698, 10.254, 14.748], [4.946, 5.536, 19.778], [3.182, 4.923, 16.805], [4.073, 3.246, 20.818], [8.63, 1.284, 20.818], [0.632, 10.341, 18.524], [0.711, 8.431, 18.038], [6.754, 4.62, 21.563], [5.827, 10.379, 19.826], [2.138, 3.12, 16.832], [9.71, 6.897, 20.781], [7.156, 7.61, 22.594], [5.881, 6.484, 21.642], [1.612, 6.244, 16.732], [9.824, 10.038, 20.527], [1.448, 3.419, 20.529], [1.925, 8.515, 22.482], [7.675, 0.011, 15.894], [6.31, 9.163, 18.254], [0.57, 6.79, 22.242], [1.667, 6.679, 20.544], [6.396, 1.709, 14.143], [5.342, 7.238, 18.622], [2.254, 4.933, 18.761], [1.836, 4.894, 22.552], [3.619, 1.639, 17.308], [9.118, 8.468, 15.287], [8.956, 1.467, 12.531], [8.829, 1.4, 16.928], [4.449, 4.796, 15.188], [8.663, 5.107, 20.783], [9.645, 4.108, 13.254], [0.693, 3.187, 18.506], [7.431, 9.701, 13.362], [0.825, 6.524, 18.635], [2.967, 5.04, 20.843], [0.456, 3.252, 22.223], [4.38, 6.582, 16.924], [8.326, 8.407, 21.189], [9.84, 1.287, 22.51], [0.346, 7.537, 15.799], [10.049, 3.622, 16.811], [3.882, 9.245, 15.205], [7.323, 10.2, 21.186], [0.942, 2.464, 15.24], [9.86, 5.078, 22.563], [9.056, 9.97, 17.923], [5.34, 8.255, 20.405], [7.365, 6.879, 20.117], [3.362, 7.808, 19.005], [3.886, 6.63, 21.904], [4.251, 10.388, 21.09], [2.438, 1.103, 15.171], [7.605, 2.966, 16.445], [8.395, 4.897, 17.246], [4.571, 1.309, 19.058], [4.538, 3.607, 17.808], [0.632, 10.137, 22.116], [5.67, 6.413, 15.168], [9.516, 1.688, 14.931], [9.193, 10.122, 13.86], [6.386, 8.35, 15.392], [5.007, 0.945, 16.226], [1.196, 9.254, 15.221], [10.017, 2.663, 11.408], [6.915, 6.683, 17.283], [10.616, 6.523, 14.138], [7.484, 3.3, 14.133], [9.665, 1.749, 18.999], [7.463, 4.361, 18.933], [6.26, 5.25, 13.18], [2.569, 10.27, 17.314]]}, "run_times": ["melt and quench of 2 cells with the learned potential PET-MAD, 64 runs (158 atoms): 2,570 to 5,644 s each on 4 vCPUs (AMD EPYC, Intel Xeon).", "r²SCAN relaxation, 128 runs (158 atoms): 248 to 4,506 s each on 16 vCPUs (AMD EPYC, Intel Xeon).", "HSE06 single point, 4 runs (158 atoms): 393 to 903 s each on 16 vCPUs (AMD EPYC, Intel Xeon)."]}